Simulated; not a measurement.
{"fragment": "H2", "formula": "H2", "face": "C49-TiSi₂(021)", "about": "Part of a network of reactions for the thermal atomic layer deposition of TiSi2 on itself. The slab was cut from the crystal at rev-vdW-DF2's lattice (a = 3.537, b = 13.585, c = 3.572 Å), and is 8.6 Å thick, with its lowest 56% of atoms held and Si outermost. In rev-vdW-DF2 it had the lowest surface energy, by only 0.1%, of 34 endings of 9 low-index faces that aren't polar, each in its smallest cell, at chemical potentials midway between those of the film's equilibria with its two neighbouring solids. In rev-vdW-DF2's tests of this slab with Cl, CO and an adatom, a finer k-mesh than the energies' moved an energy of adsorption by up to 0.010 eV (0.7%), a wider cell (where the site was the same) by 0.01 eV (0.8%), and more held layers by 0.04 eV (3.3%), where the percentages are of those energies' mean size. By rev-vdW-DF2's static energies this ending would take up more Si even at the film's Si-poor limit, so a lone fragment here binds to a face that would probably be partly covered. The solid TiSi2 of a cycle's reactions is the usual form, against which this one's static energy is -0.015 eV an atom in rev-vdW-DF2. The film is taken to be this form of the crystal, though it may grow in another, or be amorphous.", "method": "Plane-wave PAW DFT. rev-vdW-DF2 made the structures and vibrations, from starts that learned potentials proposed, and r²SCAN+rVV10, optB88-vdW and RPBE are single points on those structures. optB88-vdW is close kin to rev-vdW-DF2, so their agreement shows little, and RPBE has no dispersion, so it binds large fragments too weakly. A star marks what is adsorbed. Each fragment is alone in its cell on a clean face, where a film that grows is crowded and rough. Energies are electronic, with no zero-point energy unless they say so. The slab is Ti30Si60, with its lowest 50 atoms held, in a cell of 1.36 nm² by 25 Å, with a dipole correction. Its k-mesh is 2×2 shifted for structures and 3×3 for energies, which are extrapolated from a Gaussian smearing of 0.2 eV. Each energy had a search for lower electronic states. rev-vdW-DF2's also tested for a magnet, and the other methods have spin only where it found one. Free molecules and solids were relaxed in rev-vdW-DF2 too, in cells and meshes of their own, and each method has one cutoff for them and the slab. Atoms count as bonded within 1.22 times the sum of their covalent radii plus 0.1 Å, and hollows of different stacking aren't told apart. Wavenumbers are with the slab held still, so by the reduced mass the stretch of a bond to one of its atoms is too low, by up to about half where that atom is much the lighter.", "search": "The learned potential PET-MAD relaxed 40 starts, which were made by bringing the free molecule down onto the face, so a form that lies behind a barrier isn't among them. It then tried 16 changes to the lowest. Another learned potential relaxed 48 more starts. DFT relaxed 5 of the proposed structures.", "known_errors": ["Against 9 binding energies of H, O and small molecules on Ru, Rh and Ir, derived from measurements, the mean absolute error was 0.33 eV (29% of the mean size) in rev-vdW-DF2, 0.49 (43%) in r²SCAN+rVV10, 0.33 (29%) in optB88-vdW and 0.29 (25%) in RPBE. In rev-vdW-DF2, all of them were too strong. RPBE's error is mostly that of NH₃ and two alkanes, which it binds too weakly or not at all. In rev-vdW-DF2, 7 differences between them of over 0.2 eV (0.61 on average) were 25% off, and 100% had the right sign. So rev-vdW-DF2 missed our pass mark (0.2 eV and 25%, with differences under 50% off and 85% right in sign). Trends between faces are barely tested. No measured case had a halogen, a precursor or a large ligand, or was on Mo or a compound.", "A random 75 early fragments were searched again, about three times as hard and from another seed. In rev-vdW-DF2 that found a state over 0.1 eV lower (3% of a mean formation energy) in 6 of them, by at most 0.8 eV. The larger ones among them had had about 50 to 65 starts on PET-MAD, where later ones have 112."], "adsorption_energy_eV": {"reaction": "H2(g) → H2*", "rev-vdW-DF2": -0.05, "r²SCAN+rVV10": -0.04, "optB88-vdW": -0.06, "RPBE": 0.01, "range": "0.07 eV, of values near zero (0.02 eV without RPBE)", "signs": "too near zero to tell"}, "desorption": {"about": "Whole, by detailed balance with an ideal gas, assuming that every collision sticks with no barrier, on 15 sites a nm². It may react sooner. The adsorbate's atoms vibrate harmonically on a rigid slab, with imaginary modes and those under 50 cm⁻¹ raised to that, which understates the entropy of what is loosely bound.", "°C": [200, 300, 400], "rev-vdW-DF2_zero_point_change_on_adsorbing_eV": 0.02, "free_energy_of_adsorption_at_10_Pa_eV": {"optB88-vdW": [0.58, 0.71, 0.83]}, "log10_rate_constant_per_s": {"optB88-vdW": [11.0, 10.9, 10.9]}, "unbound_at_this_structure_or_too_weakly_bound_for_a_rate_in": ["rev-vdW-DF2", "r²SCAN+rVV10", "RPBE"]}, "in_rev-vdW-DF2": {"bonded": "no bond to the slab", "bonds_to_the_slab_Å": "none, and the nearest contact is 3.75 Å", "own_bonds_Å": {"H1–H2": 0.75}, "bader_charge_e": -0.01, "bader_charges_e": {"H1": -0.0, "H2": -0.01}, "work_function_eV": {"clean": 4.95, "with_it": 4.95}, "largest_move_of_a_slab_atom_Å": 0.01, "wavenumbers_cm-1": "22 60 75 106 123 4275", "structure_Å": "H1 0.00 0.00 3.35; H2 0.29 0.36 2.76"}, "run_times": ["a search for a fragment's poses with the learned potential PET-MAD (92 atoms): 116 s on 16 vCPUs (Intel Xeon).", "relaxations with a learned potential, and not DFT (92 atoms): 2 s on one shared H100.", "rev-vdW-DF2 relaxation of a slab, 6 runs (90 to 92 atoms): 52 to 322 s each on 16 vCPUs (AMD EPYC, Intel Xeon).", "rev-vdW-DF2 single point on a slab, with a search for lower electronic states, 3 runs (90 to 92 atoms): 31 to 283 s each on 16 vCPUs (AMD EPYC, Intel Xeon).", "r²SCAN+rVV10 single point on a slab, with a search for lower electronic states, 2 runs (90 to 92 atoms): 119 to 196 s each on 16 vCPUs (AMD EPYC, Intel Xeon).", "optB88-vdW single point on a slab, with a search for lower electronic states, 2 runs (90 to 92 atoms): 33 to 167 s each on 16 vCPUs (AMD EPYC, Intel Xeon).", "RPBE single point on a slab, with a search for lower electronic states, 2 runs (90 to 92 atoms): 36 to 44 s each on 16 vCPUs (AMD EPYC).", "rev-vdW-DF2 force constants of an adsorbate by finite differences in the DFT code (92 atoms): 237 s on 16 vCPUs (Intel Xeon)."]}